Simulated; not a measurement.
{"formula": "Hg3OCl2", "space_group": "P-1", "property": "refractive index and optical absorption", "method": {"name": "r²SCAN+rVV10 by independent particles, moved to HSE06's gap, without excitons, local fields, phonons or spin–orbit coupling", "program": "dft", "known_error": "In our tests on 54 crystals with direct gaps over 1.2 eV, it missed the refractive index measured below the gap by 3% on average, while Abbe numbers were about a quarter too high, and absorption near the edge was often only half the measured."}, "notes": ["Local fields would lower the index and the absorption most for light polarised perpendicular to its chains. If p, d or f levels of Hg form a band edge, spin–orbit coupling mixes them, which can brighten a weak or forbidden transition, though not one that parity forbids, and can shrink the spread between polarisations.", "The onsets share the error of HSE06's gap. In our tests on 150 semiconductors to which it gave 1 to 4 eV, HSE06 missed the measured gap by 0.3 eV on average, and was up to about 1 eV too narrow in ionic ones.", "Coordinates of k are in the reciprocal axes of the conventional cell.", "The remaining notes are on the crystal's structure and ground state.", "The gap in r²SCAN+rVV10 is typically 20 to 30% too narrow, by our tests."], "structure": {"cell": {"a": 5.92, "b": 6.539, "c": 8.798, "alpha": 73, "beta": 86.92, "gamma": 69.63}, "sites": [["Hg", "2i", 0.2141, 0.1089, 0.1342], ["Hg", "2i", 0.2449, 0.7172, 0.8746], ["Hg", "2i", 0.2649, 0.536, 0.3216], ["O", "2i", 0.3755, 0.3966, 0.1449], ["Cl", "2i", 0.1369, 0.7191, 0.5137], ["Cl", "2i", 0.3723, 0.1842, 0.8013]], "relaxed_in": "r²SCAN+rVV10", "starting_structure": "a calculated one from the Alexandria database"}, "values": {"refractive_index_at_long_wavelengths": 2.18, "electronic_permittivity": 4.76, "refractive_index_at_589_nm": 2.32, "refractive_index_at_589_nm_by_polarisation": {"at 43° from b": 2.08, "at 30° from c": 2.24, "at 32° from a": 2.6}, "birefringence_at_long_wavelengths": 0.401, "birefringence_at_589_nm": 0.514, "abbe_number": 9.9, "onset_of_direct_absorption_at_1_per_μm_eV": 3.07, "onset_above_band_gap_eV": 0.09, "onset_of_direct_absorption_at_10_per_μm_eV": 3.19, "direct_absorption_at_589_nm_per_μm": 0, "efficiency_of_an_ideal_solar_cell_0.5_μm_thick_by_direct_absorption_percent": 3.6}, "ground_state": {"method": "r²SCAN+rVV10", "program": "dft", "energy_above_hull_meV_per_atom": 65, "magnetic_order": "none"}, "notes_on_the_results": {"notes": ["Every transition is moved up by 0.66 eV, which makes the least direct gap 3.07 eV, as in HSE06. The band gap in HSE06 is 2.97 eV, and without phonons nothing is absorbed between the two.", "The transition across r²SCAN+rVV10's least direct gap, at a point near k = (0.43, 0.09, −0.04), is weak: its Kane energy 2|p|²/m is 0.21 eV, as a mean over polarisations. The first transition at that point whose mean Kane energy is 1 eV or more lies 0.30 eV higher.", "Some polarisation reaches 1 per μm at 3.07 eV, and at 3.16 eV all of them do, a spread of 0.09 eV. The first polarisation lies nearly perpendicular to the bc plane and the last at 38° from b, 86° apart.", "Up to 10 eV, the mean ε₂, smoothed by 0.1 eV, has 5 peaks, of which the lowest in energy and the most prominent are 3.0 at 3.4 eV, 3.2 at 3.9 eV, 5.3 at 5.9 eV and 4.0 at 8.3 eV.", "Sunlight (AM1.5G) offers 2.0 mA/cm² above the band gap of 2.97 eV, of which a film 500 nm thick on a mirror, with no reflection at its front, absorbs 1.5 by direct transitions. With only the radiative loss of a perfect absorber with that gap, a film's efficiency would be 3.6%."]}, "run_times": {"this_property": ["HSE06 single point with band energies (12 atoms, 40 k-points, bands at 8 k-points): 42 s on 16 vCPUs (Intel Xeon).", "r²SCAN+rVV10 single point with independent-particle optics (12 atoms, 60 k-points, 136 bands, k·p interpolation between the k-points): 30 s on 16 vCPUs (Intel Xeon).", "r²SCAN+rVV10 single point with independent-particle optics (12 atoms, 60 k-points, 1 k-point for the optics, 22 empty bands): 14 s on 16 vCPUs (Intel Xeon).", "Together these used 23 vCPU-minutes."]}}